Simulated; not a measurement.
{"formula": "CoSCl", "space_group": "C2/m", "property": "band gap", "method": {"name": "HSE06, without phonons or spin–orbit coupling, but for the values that name the coupling", "program": "dft", "known_error": "In our tests on eight compounds of Cr, Fe, Co or Ni without moments, HSE06's gap was always wider than the measured one, by 0.5 to 2.3 eV, about as much as it lay above plain r²SCAN's."}, "notes": ["If this gap lies between the filled and the empty d levels of Co, HSE06 may overstate it, since in pyrite it sets such levels over 1 eV farther apart than GW does (Zhang and Jiang, 2021, Front. Chem. 9, 747972).", "HSE06's band edges were sought on its k-mesh, at points where the ground state's bands lie at or near their edges, and where its own levels pointed to a narrower gap. So a place that symmetry doesn't fix is usually taken from those bands, and is only rough.", "Coordinates of k are in the reciprocal axes of the conventional cell."], "values": {"band_gap_eV": 2.43, "gap_type": "indirect", "valence_top_at": "near k = (0.2, 0.11, −0.2)", "conduction_bottom_at": "zone-boundary point k = (1, 0, −0.5)", "least_direct_gap_eV": 2.54, "least_direct_gap_at": "zone-boundary point k = (1, 0, −0.5)", "band_gap_with_spin_orbit_eV": 2.43}, "structure": {"cell": {"a": 12.412, "b": 3.235, "c": 5.839, "beta": 116.35}, "sites": [["Co", "4i", 0.2484, 0, 0.2387], ["S", "4i", 0.3525, 0, 0.0199], ["Cl", "4i", 0.1323, 0, 0.4652]], "relaxed_in": "r²SCAN+rVV10", "starting_structure": "a calculated one from the Open Quantum Materials Database"}, "ground_state": {"method": "r²SCAN+rVV10", "program": "dft", "energy_above_hull_meV_per_atom": 71, "band_gap_eV": 1.09, "magnetic_order": "none"}, "notes_on_the_results": {"notes": ["Spin–orbit coupling doesn't change the gap in r²SCAN on this structure, and so is taken not to change HSE06's."]}, "run_times": {"this_property": ["HSE06 single point with band energies (6 atoms, 135 k-points, bands at 9 k-points): 21 s on 16 vCPUs (Intel Xeon).", "r²SCAN single point, 2 runs (6 atoms): 5 s (80 k-points) and 15 s (384 k-points) on 4 vCPUs (Intel Xeon).", "r²SCAN single point with band energies, 2 runs (6 atoms, 80 k-points): 8 s (bands at 15 k-points) and 11 s (bands at 146 k-points) on 4 vCPUs (Intel Xeon).", "r²SCAN+SOC single point with band energies (6 atoms, 80 k-points, with a search for the band edges over many further k-points): 8 s on 16 vCPUs (Intel Xeon).", "Together these used 10 vCPU-minutes.", "Of these, the runs added for a study of the band edges with spin–orbit coupling (methods run: r²SCAN, r²SCAN+SOC) used 4.7 vCPU-minutes.", "A calculation may also rest on runs that weren't added for it."]}}